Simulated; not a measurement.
{"material": "amorphous SiO₂/largely crystalline HfO₂ with an oxide layer of 75% Nd and 25% In", "family": "dipole layers between amorphous silica and largely crystalline hafnia", "design": {"dopant": "In", "codopant": "Nd", "share": 75}, "added_cations_1e14_per_cm2": {"In": 1.81, "Nd": 5.44}, "method": "Learned potentials made this structure. NEP89 quenched the two films, and PET-MAD relaxed them, and then, with every mass set to 25 u, melted the middle of the stack at 5000 K, held it at 3200 K for 4.5 ps, cooled it to 1400 K in 9 ps and then to 100 K, and relaxed it. r²SCAN in our DFT code at 500 eV (PAW, Γ point, dipole correction) then relaxed it for up to 12 steps, towards 0.12 eV/Å. Atoms tagged 0 stayed where the potentials put them, and those tagged 2 moved as one body. The undoped stacks' and crystalline oxides' values were calculated beforehand in our DFT code, with the same PAW files. A threshold shift is the vacuum step of a blank, which is the same stack with a layer of HfO₂, less this stack's. The learned potential is poor for open 4f shells, so it melted La in place of Nd, and only the DFT relaxation tells the two apart. There Nd is trivalent, with its 4f electrons held in the core, so their levels are left out of the gap.", "check_against_measurements": "This method missed its check: for six elements, differences between mean shifts were 0.32 V off, where 0.25 was allowed and predicting no change gives 0.44. That supports a large change's direction, and not its size. The other quantities are unchecked. No measured shift was compared for In. No measured shift was compared for Nd.", "limits": "There is no silicon channel, gate metal or fixed charge, and the layer was put at the interface by hand. The potentials have no explicit long-range electrostatics. PET-MAD's energies favour large dipoles more than r²SCAN's do, so it probably exaggerates differences between layers. The slab's free faces can set its gap. The melt's height is fixed by an assumed volume for each oxide, which the added thickness mostly repeats.", "note": "This is one small glass. Its step scatters from glass to glass by 0.6 to 1.2 V, depending on the layer, so only the mean of many is a prediction. A state's shares are as our DFT code divides it among the atoms, and another division would give other shares.", "caution": "Some of these results are doubtful; see the notes after them.", "zero_of_the_shifts": "The blank only adds HfO₂ to HfO₂, which should shift nothing, yet its vacuum step lies 0.26 ± 0.05 V from that of the stack with no layer, for an unknown cause. So the zero of these shifts is unsure by about that much, and those from the blank were mostly more negative than the measured ones.", "threshold_shift_of_all_cells_V": {"mean": -0.506, "standard_error": 0.07, "cells": 128, "mean_from_the_stack_with_no_layer": -0.242}, "r2SCAN": {"vacuum_step_hafnia_less_silica_eV": -0.555, "slab_gap_eV": 3.374, "highest_filled_state_shares": {"O": 0.93, "Si": 0.0, "Hf": 0.01, "Nd": 0.05, "In": 0.01}, "lowest_empty_state_shares": {"O": 0.58, "Si": 0.03, "Hf": 0.04, "Nd": 0.24, "In": 0.11}, "threshold_shift_V": -0.444, "largest_force_left_eV_per_angstrom": 0.41, "dopants": {"In": {"effective_coordination_number": 4.12, "oxygen_bond_angstrom": 2.108, "share_of_its_oxygens_on_Si": 0.11, "share_of_its_oxygens_on_Hf": 0.44}, "Nd": {"effective_coordination_number": 5.08, "oxygen_bond_angstrom": 2.383, "share_of_its_oxygens_on_Si": 0.18, "share_of_its_oxygens_on_Hf": 0.59}}, "Si_O_Si_bridges": 47, "oxygens_on_one_Si": 2, "O_O_bonds": 0}, "structure_from_the_learned_potentials": {"cell_angstrom": [10.5, 10.5, 29.0], "elements": "O O Si Si Si Si O Si O O O Si O O O O O O O O Si Si Si Si O O O O O O O Si O O O O O O Si O Si O O O Si Si Si Si O O Si Si Si O O O Si O O O O O O Si Si Si O O O O O O Hf O O O Hf O Hf O O Hf Hf O Hf O O O O Hf O Hf Hf O O O O O O O O O O O O O O O O Hf O O Hf Hf O Hf O O O O Hf Hf Hf O Hf Hf Hf Hf O O O O O O Hf O O O O Hf Hf O O Hf Nd O O In O Nd O O In O O O Nd O O O Nd Nd O Nd", "tags": "01000011111001110101001001000010001001101101101111101111101100010011000011211122222122212221112211222121211111121222211212121221121122211211212111111111111111111111", "positions_angstrom": [[1.488, 1.186, 6.807], [3.615, 1.466, 9.725], [5.208, 3.607, 6.151], [2.001, 6.512, 8.372], [0.108, 1.765, 7.502], [2.524, 10.424, 6.581], [0.214, 3.703, 10.946], [7.984, 0.958, 11.798], [3.551, 3.226, 11.629], [3.97, 0.536, 12.14], [6.948, 2.205, 11.979], [10.142, 4.735, 7.801], [2.964, 9.984, 8.1], [8.392, 7.902, 12.697], [4.761, 9.616, 10.064], [7.862, 10.466, 13.101], [0.076, 7.246, 5.008], [7.578, 7.824, 10.29], [6.92, 10.474, 6.02], [5.801, 9.039, 12.436], [5.449, 0.636, 6.354], [6.545, 5.991, 6.293], [4.163, 4.725, 11.432], [3.738, 6.014, 6.016], [5.057, 3.62, 7.768], [6.607, 3.756, 9.787], [7.717, 6.801, 5.537], [5.443, 2.107, 5.674], [2.614, 6.814, 5.183], [1.752, 9.341, 5.649], [2.155, 7.052, 9.916], [5.653, 4.68, 8.831], [9.348, 0.839, 6.992], [1.266, 7.563, 7.376], [9.603, 9.019, 10.486], [9.539, 5.99, 6.981], [3.376, 6.123, 7.601], [1.062, 7.502, 12.535], [9.503, 4.736, 10.651], [9.103, 8.836, 6.122], [4.47, 9.523, 11.655], [0.178, 1.711, 9.136], [10.342, 3.314, 7.021], [9.494, 1.481, 11.565], [6.833, 3.715, 11.374], [9.23, 7.217, 5.937], [3.19, 1.698, 11.267], [7.223, 8.93, 13.209], [4.505, 5.154, 9.89], [9.152, 4.501, 9.081], [0.243, 2.093, 10.713], [4.172, 0.146, 8.979], [2.3, 7.202, 11.588], [8.255, 4.423, 11.665], [9.785, 6.298, 10.906], [3.176, 5.83, 12.045], [8.986, 7.651, 11.194], [7.96, 9.428, 8.217], [1.585, 1.522, 11.408], [7.497, 0.114, 10.504], [6.523, 4.466, 5.725], [3.907, 4.44, 5.588], [3.986, 0.092, 5.834], [8.108, 9.294, 9.78], [1.427, 7.761, 5.759], [8.323, 10.082, 6.79], [6.251, 6.07, 16.278], [3.35, 8.432, 11.905], [5.176, 6.732, 5.826], [1.083, 5.178, 8.412], [6.45, 5.825, 7.943], [5.37, 0.556, 7.973], [7.577, 1.673, 19.915], [4.027, 5.685, 18.152], [7.591, 4.254, 22.17], [0.592, 8.393, 18.249], [5.768, 9.654, 18.598], [9.446, 5.63, 20.293], [7.591, 8.035, 23.549], [0.596, 6.789, 21.968], [4.091, 4.26, 22.18], [5.842, 5.371, 22.453], [4.089, 8.038, 23.555], [9.267, 8.104, 19.944], [5.841, 0.127, 22.462], [0.591, 4.259, 22.179], [9.341, 1.489, 23.942], [3.911, 3.118, 18.038], [2.34, 1.494, 23.949], [4.091, 2.79, 23.573], [5.841, 1.491, 23.94], [0.589, 7.05, 19.836], [7.511, 6.876, 19.837], [2.468, 2.913, 20.199], [2.341, 9.186, 23.986], [2.341, 3.939, 23.992], [6.906, 8.628, 14.741], [1.902, 3.116, 15.694], [9.337, 3.935, 23.991], [0.594, 9.513, 22.17], [4.083, 1.541, 21.986], [4.125, 8.373, 18.295], [2.34, 6.744, 23.933], [0.582, 0.412, 18.328], [7.59, 1.537, 21.984], [2.251, 0.372, 20.31], [9.16, 2.853, 19.711], [5.773, 5.656, 20.311], [9.39, 4.294, 16.592], [5.816, 4.435, 17.798], [5.871, 8.167, 20.071], [4.079, 6.789, 21.969], [9.415, 9.587, 18.511], [0.593, 8.036, 23.554], [5.843, 9.182, 23.981], [2.341, 0.132, 22.467], [7.591, 9.509, 22.163], [2.356, 8.102, 20.062], [6.048, 2.91, 19.422], [4.089, 9.514, 22.17], [2.288, 9.57, 18.606], [0.591, 2.79, 23.574], [4.192, 1.891, 19.803], [9.342, 6.739, 23.921], [0.63, 1.722, 19.855], [9.341, 5.37, 22.453], [2.341, 5.376, 22.458], [4.156, 6.958, 19.85], [5.812, 0.442, 20.31], [5.844, 3.936, 23.992], [7.589, 0.419, 18.321], [3.984, 0.474, 18.432], [5.839, 6.742, 23.92], [0.593, 1.541, 21.987], [7.591, 2.788, 23.57], [2.4, 5.604, 20.327], [9.363, 0.37, 20.301], [9.34, 9.18, 23.979], [0.764, 5.686, 18.272], [9.576, 4.445, 18.523], [9.342, 0.126, 22.462], [2.507, 9.654, 16.548], [7.589, 6.783, 21.966], [2.41, 4.333, 18.745], [7.489, 0.577, 15.855], [9.169, 9.534, 16.455], [7.615, 5.294, 18.478], [7.936, 7.485, 16.238], [7.454, 8.242, 18.143], [0.77, 8.796, 14.9], [0.762, 3.172, 18.413], [1.32, 0.547, 14.546], [0.289, 2.276, 14.47], [5.525, 9.949, 16.592], [9.622, 6.828, 15.35], [5.657, 4.544, 12.156], [0.932, 5.309, 15.465], [10.247, 4.168, 13.901], [8.719, 2.082, 14.786], [6.411, 3.186, 16.417], [4.388, 7.777, 16.03], [3.146, 1.306, 16.132], [2.392, 7.155, 15.311], [8.041, 4.299, 14.847]]}, "structure_after_r2SCAN": {"cell_angstrom": [10.5, 10.5, 29.0], "elements": "O O Si Si Si Si O Si O O O Si O O O O O O O O Si Si Si Si O O O O O O O Si O O O O O O Si O Si O O O Si Si Si Si O O Si Si Si O O O Si O O O O O O Si Si Si O O O O O O Hf O O O Hf O Hf O O Hf Hf O Hf O O O O Hf O Hf Hf O O O O O O O O O O O O O O O O Hf O O Hf Hf O Hf O O O O Hf Hf Hf O Hf Hf Hf Hf O O O O O O Hf O O O O Hf Hf O O Hf Nd O O In O Nd O O In O O O Nd O O O Nd Nd O Nd", "tags": "01000011111001110101001001000010001001101101101111101111101100010011000011211122222122212221112211222121211111121222211212121221121122211211212111111111111111111111", "positions_angstrom": [[1.488, 1.186, 6.807], [3.651, 1.468, 9.741], [5.208, 3.607, 6.151], [2.001, 6.512, 8.372], [0.108, 1.765, 7.502], [2.524, 10.424, 6.581], [0.295, 3.676, 10.884], [8.028, 0.97, 11.723], [3.602, 3.184, 11.686], [4.015, 0.489, 12.138], [6.976, 2.203, 11.902], [10.142, 4.735, 7.801], [2.964, 9.984, 8.1], [8.483, 7.935, 12.659], [4.813, 9.618, 10.034], [7.932, 10.524, 13.054], [0.076, 7.246, 5.008], [7.702, 7.777, 10.271], [6.92, 10.474, 6.02], [5.876, 9.032, 12.42], [5.449, 0.636, 6.354], [6.545, 5.991, 6.293], [4.197, 4.686, 11.441], [3.738, 6.014, 6.016], [5.057, 3.62, 7.768], [6.651, 3.777, 9.752], [7.717, 6.801, 5.537], [5.443, 2.107, 5.674], [2.614, 6.814, 5.183], [1.752, 9.341, 5.649], [2.193, 7.042, 9.891], [5.653, 4.68, 8.831], [9.348, 0.839, 6.992], [1.266, 7.563, 7.376], [9.694, 9.031, 10.437], [9.539, 5.99, 6.981], [3.376, 6.123, 7.601], [1.121, 7.447, 12.484], [9.59, 4.721, 10.648], [9.103, 8.836, 6.122], [4.542, 9.496, 11.624], [0.238, 1.69, 9.109], [10.342, 3.314, 7.021], [9.511, 1.47, 11.429], [6.872, 3.72, 11.334], [9.23, 7.217, 5.937], [3.225, 1.662, 11.293], [7.325, 8.98, 13.166], [4.499, 5.109, 9.891], [9.17, 4.502, 9.089], [0.307, 2.069, 10.686], [4.172, 0.146, 8.979], [2.36, 7.176, 11.55], [8.31, 4.409, 11.65], [9.873, 6.278, 10.884], [3.212, 5.797, 12.04], [9.133, 7.661, 11.183], [7.96, 9.428, 8.217], [1.624, 1.458, 11.386], [7.521, 0.061, 10.486], [6.523, 4.466, 5.725], [3.907, 4.44, 5.588], [3.986, 0.092, 5.834], [8.171, 9.256, 9.768], [1.427, 7.761, 5.759], [8.323, 10.082, 6.79], [6.823, 6.061, 15.662], [3.427, 8.392, 11.808], [5.176, 6.732, 5.826], [1.083, 5.178, 8.412], [6.45, 5.825, 7.943], [5.37, 0.556, 7.973], [8.138, 2.113, 19.469], [4.658, 6.173, 17.565], [8.129, 4.673, 21.692], [1.173, 8.876, 17.755], [6.283, 10.105, 18.18], [9.992, 6.048, 19.811], [8.129, 8.454, 23.071], [1.134, 7.207, 21.49], [4.629, 4.678, 21.702], [6.38, 5.789, 21.975], [4.627, 8.456, 23.077], [9.793, 8.514, 19.401], [6.379, 0.545, 21.984], [1.129, 4.677, 21.701], [9.879, 1.908, 23.464], [4.596, 3.562, 17.547], [2.878, 1.912, 23.471], [4.629, 3.208, 23.095], [6.379, 1.91, 23.461], [1.144, 7.438, 19.32], [8.024, 7.341, 19.375], [3.015, 3.329, 19.536], [2.879, 9.605, 23.508], [2.879, 4.357, 23.514], [7.07, 8.683, 14.697], [2.511, 4.054, 15.779], [9.875, 4.353, 23.513], [1.132, 9.931, 21.691], [4.621, 1.959, 21.508], [4.643, 8.831, 17.938], [2.878, 7.162, 23.455], [1.157, 0.876, 17.898], [8.127, 1.955, 21.506], [2.741, 0.79, 19.913], [9.665, 3.321, 19.241], [6.315, 6.06, 19.813], [9.934, 4.552, 16.083], [6.357, 4.778, 17.289], [6.398, 8.596, 19.658], [4.617, 7.207, 21.491], [9.974, 10.081, 18.083], [1.131, 8.455, 23.076], [6.381, 9.601, 23.503], [2.879, 0.551, 21.989], [8.129, 9.928, 21.685], [2.872, 8.513, 19.646], [6.649, 3.381, 18.998], [4.627, 9.932, 21.692], [2.849, 10.028, 18.279], [1.129, 3.208, 23.096], [4.795, 2.418, 19.384], [9.88, 7.158, 23.443], [1.179, 2.187, 19.407], [9.879, 5.788, 21.975], [2.879, 5.795, 21.98], [4.664, 7.315, 19.377], [6.356, 0.893, 19.859], [6.382, 4.354, 23.514], [8.109, 0.816, 17.914], [4.488, 0.97, 18.083], [6.377, 7.16, 23.442], [1.131, 1.96, 21.509], [8.129, 3.206, 23.092], [2.927, 5.999, 19.724], [9.908, 0.815, 19.84], [9.878, 9.598, 23.501], [1.237, 6.15, 17.697], [10.103, 4.892, 18.027], [9.88, 0.545, 21.984], [3.17, 10.146, 16.224], [8.127, 7.201, 21.488], [2.904, 4.716, 17.946], [7.955, 1.008, 15.562], [9.78, 10.244, 16.091], [8.173, 5.841, 17.905], [8.328, 7.504, 15.984], [7.86, 8.672, 17.643], [1.257, 9.565, 15.069], [1.207, 3.614, 17.972], [1.927, 1.38, 14.641], [0.666, 2.969, 14.723], [5.933, 10.542, 16.186], [10.179, 7.541, 15.249], [5.71, 4.543, 12.128], [1.298, 6.044, 14.798], [10.631, 4.586, 13.528], [9.168, 2.371, 14.299], [6.989, 3.344, 16.034], [4.794, 8.189, 15.75], [3.834, 1.842, 15.889], [2.822, 7.786, 14.933], [8.412, 4.477, 14.396]]}, "notes_on_the_results": {"known_limit": "Where our DFT code holds a lanthanide's 4f shell in the core, it uses pslibrary's PAW files with an added f projector. That projector was set by agreement with VASP, so a repeat in VASP isn't wholly independent. "}, "run_times": ["melt and quench of 2 cells with the learned potential PET-MAD, 64 runs (164 atoms): 2,383 to 6,488 s each on 4 vCPUs (AMD EPYC, Intel Xeon).", "r²SCAN relaxation in our DFT code, 128 runs (164 atoms): 178 to 1,226 s each on 16 vCPUs (AMD EPYC, Intel Xeon).", "HSE06 single point in our DFT code, 4 runs (164 atoms): 500 to 1,017 s each on 16 vCPUs (AMD EPYC, Intel Xeon)."]}